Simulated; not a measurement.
{"formula": "Ta4MoRh", "space_group": "P4/mmm", "property": "orbital make-up of the electronic states", "method": {"name": "r²SCAN, with Löwdin's projections of the states", "program": "our DFT code", "known_error": "In our tests on 61 crystals, our DFT code and VASP agreed within 0.05 eV on a centre and 1 point on a share nine times in ten, but another choice of orbitals often changes a share by 10 to 60% of itself, and typically moves a centre by 0.1 eV, or by 0.3 for an early metal's d and 0.7 for a metal's p."}, "notes": ["Our DFT code projects the states on free atoms' orbitals, made orthogonal by Löwdin's method, and our own script averages over energy, so counts and shares are approximate.", "A shell's centre is the mean energy of the middle 80% of its filled states, over all its element's atoms, and its marks are the means around their 10% and 90% points. Its count includes its share of the bonds, so a formally empty shell has one too.", "Energies are from the Fermi level, and states are counted down to −12 eV, or −17 for Ta 5d and Mo 4d. A shell may have gaps between its marks, so its centre is a mean and needn't be a level. Weight in a distant band can pull a mark far out, and the centre too.", "Densities of states are of both spins, and are converged to about 5%, except beside narrow peaks and in dips. Those at the Fermi level are averaged over about 0.1 eV, so beside a steep edge they take in its tail.", "The rest of the states lies in shells that aren't named, such as most elements' outer s, or in no orbital, as between the atoms. Most metals' empty p shells aren't projected on, so their neighbours' counts and shares take in part of that weight.", "These states are calculated without spin–orbit coupling, which would split Ta 5d."], "structure": {"cell": {"a": 3.219, "c": 9.746}, "sites": [["Ta", "2g", 0, 0, 0.3387], ["Ta", "2h", 0.5, 0.5, 0.1628], ["Mo", "1a", 0, 0, 0], ["Rh", "1d", 0.5, 0.5, 0.5]], "relaxed_in": "r²SCAN", "starting_structure": "a calculated one from the Alexandria database"}, "values": {"filled_shells": {"Ta 5d": {"electrons_per_atom": 3.9, "centre_eV": -2.46, "lower_mark_eV": -4.7, "upper_mark_eV": -0.7}, "Mo 4d": {"electrons_per_atom": 5.3, "centre_eV": -2.16, "lower_mark_eV": -4.0, "upper_mark_eV": -0.7}, "Rh 4d": {"electrons_per_atom": 8.2, "centre_eV": -3.71, "lower_mark_eV": -5.2, "upper_mark_eV": -1.6}}, "states_at_the_fermi_level_per_eV_per_atom": 0.57, "mean_states_per_eV_per_atom_in_ranges_from_the_fermi_level": {"−1.5 to 0 eV": 0.89, "−0.3 to 0 eV": 0.54, "0 to 0.3 eV": 0.58, "0 to 1.5 eV": 0.78}, "shares_at_the_fermi_level_percent": {"Ta 5d": 60, "Rh 4d": 14, "Mo 4d": 9, "the rest": 17}, "states_at_the_fermi_level_per_eV_per_atom_of_its_element": {"Ta 5d": 0.51, "Mo 4d": 0.31, "Rh 4d": 0.47}}, "ground_state": {"method": "r²SCAN", "program": "our DFT code", "energy_above_hull_meV_per_atom": 47, "magnetic_order": "none"}, "notes_on_the_results": {"notes": ["Within 1.5 eV of the Fermi level the density of states, per eV and atom and averaged over about 0.1 eV, is highest (1.35) at −1.45 eV. Within 1.5 eV of the Fermi level it is lowest (0.47) at +1.20 eV."]}, "run_times": {"this_property": ["Our DFT code, r²SCAN single point with density of states (6 atoms, 484 k-points, 2,800-point k-mesh for the density of states): 30 s on 4 vCPUs (AMD EPYC)."]}}